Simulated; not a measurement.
{"formula": "C4H6N2O4S", "space_group": "P-1", "property": "band gap", "method": {"name": "HSE06, without phonons or spin–orbit coupling, but for the values that name the coupling", "program": "dft", "known_error": ""}, "notes": ["Coordinates of k are in the reciprocal axes of the conventional cell."], "values": {"band_gap_eV": 3.87, "gap_type": "indirect, but nearly direct", "valence_top_at": "zone-boundary point k = (0, 0.5, 0)", "conduction_bottom_at": "zone-boundary point k = (0.5, 0, 0)", "least_direct_gap_eV": 3.89, "least_direct_gap_at": "zone-boundary point k = (0.5, 0, 0.5)", "band_gap_with_spin_orbit_eV": 3.87}, "structure": {"cell": {"a": 5.242, "b": 7.399, "c": 16.416, "alpha": 86.34, "beta": 88.01, "gamma": 76.8}, "sites": [["C", "2i", 0.0162, 0.3207, 0.3124], ["C", "2i", 0.0281, 0.765, 0.5267], ["C", "2i", 0.1048, 0.8477, 0.1502], ["C", "2i", 0.1515, 0.8366, 0.067], ["C", "2i", 0.1675, 0.3269, 0.9425], ["C", "2i", 0.1686, 0.3772, 0.3686], ["C", "2i", 0.1846, 0.8229, 0.5811], ["C", "2i", 0.2181, 0.3198, 0.8593], ["H", "2i", 0.0304, 0.3498, 0.2472], ["H", "2i", 0.0451, 0.7977, 0.4618], ["H", "2i", 0.0995, 0.7442, 0.9214], ["H", "2i", 0.1165, 0.2244, 0.7515], ["H", "2i", 0.2111, 0.9156, 0.1893], ["H", "2i", 0.2777, 0.3944, 0.9808], ["H", "2i", 0.2764, 0.8174, 0.7032], ["H", "2i", 0.2987, 0.8997, 0.0368], ["H", "2i", 0.3064, 0.4607, 0.3488], ["H", "2i", 0.3299, 0.9022, 0.5637], ["H", "2i", 0.3661, 0.3798, 0.8277], ["H", "2i", 0.3289, 0.3773, 0.5222], ["O", "2i", 0.1617, 0.7473, 0.862], ["O", "2i", 0.1836, 0.205, 0.6562], ["O", "2i", 0.3745, 0.4126, 0.1281], ["O", "2i", 0.3924, 0.9344, 0.403], ["O", "2i", 0.4246, 0.3987, 0.5724], ["O", "2i", 0.426, 0.7147, 0.2947], ["O", "2i", 0.4774, 0.8441, 0.7712], ["O", "2i", 0.4799, 0.9046, 0.9148], ["N", "2i", 0.017, 0.7496, 0.0214], ["N", "2i", 0.0783, 0.233, 0.8153], ["N", "2i", 0.1471, 0.3329, 0.448], ["N", "2i", 0.1555, 0.7784, 0.6604], ["S", "2i", 0.4531, 0.226, 0.6366], ["S", "2i", 0.4571, 0.771, 0.856]], "relaxed_in": "r²SCAN+rVV10", "starting_structure": "a measured one from the Crystallography Open Database"}, "ground_state": {"method": "r²SCAN+rVV10", "program": "dft", "energy_above_hull_meV_per_atom": 214, "band_gap_eV": 2.63, "magnetic_order": "none"}, "notes_on_the_results": {"notes": ["Spin–orbit coupling doesn't change the gap in r²SCAN on this structure, and so is taken not to change HSE06's."]}, "run_times": {"this_property": ["HSE06 single point with band energies (68 atoms, 18 k-points, bands at 7 k-points): 51 s on 32 vCPUs (Intel Xeon).", "r²SCAN single point, 2 runs (68 atoms): 12 s (70 k-points) and 15 s (18 k-points) on 16 vCPUs.", "r²SCAN single point with band energies, 2 runs (68 atoms, 18 k-points): 14 s (bands at 53 k-points) and 15 s (bands at 72 k-points) on 16 vCPUs (AMD EPYC).", "r²SCAN+SOC single point with band energies (68 atoms, 18 k-points, with a search for the band edges over many further k-points): 23 s on 16 vCPUs (AMD EPYC).", "Together these used 48 vCPU-minutes.", "Of these, the runs added for a study of the band edges with spin–orbit coupling (methods run: r²SCAN, r²SCAN+SOC) used 21 vCPU-minutes.", "A calculation may also rest on runs that weren't added for it."]}}